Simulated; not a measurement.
{"formula": "Mg8Au2Sn", "space_group": "Cm", "property": "Bader charges", "method": {"name": "r²SCAN, with Bader's analysis of the density", "program": "our DFT code", "known_error": "In our tests on over 100 crystals, our DFT code's and VASP's mean charges of an element differed by 0.01 e in the median, and by about 0.3 e at most, in perchlorates, where our DFT code's match a calculation with all the electrons."}, "notes": ["Sites are numbered by element in the order of the structure's list, and are given only where an element's atoms differ by 0.05 e or more.", "A Bader charge is not an oxidation state: in a salt it's usually smaller, and in an alloy it also counts how the atoms share the space.", "Our own script averages the atoms' charges, and gives any maximum of the density on a bond between two like atoms of a non-metal or metalloid to those atoms.", "Electrons between the atoms, as in an electride, count as an atom's unless the density has a maximum there.", "The values leave out spin–orbit coupling.", "The remaining notes are on the crystal's structure and ground state.", "The crystal's structure is within 0.1 Å of space group Imm2."], "values": {"mean_charges_e": {"Mg": 1.42, "Au": -4.09, "Sn": -3.22}, "charges_of_unlike_sites_e": {"Mg1": 1.4, "Mg2": 1.49, "Mg3": 1.4, "Mg4": 1.5, "Mg5": 1.4, "Mg6": 1.36, "Mg7": 1.47, "Mg8": 1.37}, "mean_basin_volumes_Å3": {"Mg": 8.1, "Au": 54.2, "Sn": 53.8}}, "structure": {"cell": {"a": 15.763, "b": 4.656, "c": 6.856, "beta": 115.48}, "sites": [["Mg", "2a", 0, 0, 0], ["Mg", "2a", 0.0425, 0, 0.5971], ["Mg", "2a", 0.2087, 0, 0.0834], ["Mg", "2a", 0.3732, 0, 0.9272], ["Mg", "2a", 0.4168, 0, 0.4111], ["Mg", "2a", 0.5921, 0, 0.2825], ["Mg", "2a", 0.7069, 0, 0.7947], ["Mg", "2a", 0.8281, 0, 0.5254], ["Au", "2a", 0.5445, 0, 0.8467], ["Au", "2a", 0.8679, 0, 0.1709], ["Sn", "2a", 0.2083, 0, 0.5037]], "relaxed_in": "r²SCAN", "starting_structure": "a calculated one from the Alexandria database"}, "ground_state": {"method": "r²SCAN", "program": "our DFT code", "energy_above_hull_meV_per_atom": 74, "magnetic_order": "none"}, "notes_on_the_results": {"notes": ["The remaining notes are on the crystal's structure and ground state.", "The crystal's relaxation began in space group P1 with 11 atoms in the primitive cell, and ended within 0.03 Å of the higher symmetry of space group Cm."]}, "run_times": {"this_property": ["Our DFT code, r²SCAN single point with Bader charges (11 atoms, 432 k-points): 34 s on 16 vCPUs (AMD EPYC)."]}}